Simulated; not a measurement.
{"formula": "La3SiN", "space_group": "Pnma", "property": "relaxed structure and formation energy", "method": {"name": "r²SCAN+rVV10", "program": "dft", "known_error": "On compounds with a large volume per atom in our tests, it missed measured formation enthalpies by 0.06 eV per atom and volumes by 1.7% on average. Its competing phases and elements may have used any of our builds. Put on one zero, their energies agreed within 0.13 meV per atom in nine of ten, but about one magnetic run in fifty ended in another state."}, "notes": ["The hull is built from a list of measured and predicted phases of these elements, in the same method. Most of those were relaxed by a learned potential and then loosely by DFT, which in a few left the potential's cell as it was.", "The states at the Fermi level are averaged over about 0.1 eV.", "A label such as La1 counts that element's sites, in the structure's order.", "The formation energy is relative to double hcp La, diamond Si and N₂ molecules."], "structure": {"cell": {"a": 7.166, "b": 10.142, "c": 6.856}, "sites": [["La", "4c", 0.021, 0.25, 0.0569], ["La", "8d", 0.1963, 0.0294, 0.6951], ["Si", "4c", 0.4507, 0.25, 0.9822], ["N", "4a", 0, 0, 0]], "relaxed_in": "r²SCAN+rVV10", "before_relaxation": {"source": "a calculated one from the Alexandria database", "space_group": "Pnma", "cell": {"a": 7.3, "b": 10.151, "c": 6.786}, "sites": [["La", "4c", 0.0227, 0.25, 0.0652], ["La", "8d", 0.1955, 0.0339, 0.6929], ["Si", "4c", 0.4368, 0.25, 0.9707], ["N", "4a", 0, 0, 0]]}}, "values": {"formation_energy_eV_per_atom": -0.994, "energy_above_hull_meV_per_atom": 19, "cohesive_energy_eV_per_atom": 5.45, "band_gap_eV": 0.0, "states_at_fermi_level_per_eV_per_atom": 0.83, "unenhanced_sommerfeld_coefficient_mJ_per_K2_per_mol_of_atoms": 1.96, "density_g_per_cm3": 6.12, "volume_Å3_per_atom": 24.91, "magnetic_order": "none", "dimensions_of_bonding": 3, "is_polar": false, "nearest_neighbours_Å": {"La–N": 2.54, "La–Si": 3.1}, "neighbours": {"La1": "2 N at 2.57 Å (161° apart), 3 Si (1 at 3.12, 1 at 3.20 and 1 at 3.73 Å) and 8 La at 3.57 to 3.66 Å [1 more Si at 4.12 Å]", "La2": "2 N at 2.54 and 2.57 Å (152° apart), 3 Si (1 at 3.10, 1 at 3.36 and 1 at 3.49 Å) and 9 La at 3.56 to 3.93 Å", "Si": "9 La at 3.10 to 3.73 Å [1 more La at 4.12 Å]", "N": "6 La (2 at 2.54 and 4 at 2.57 Å) [NLa₆ octahedron]"}, "lowest_mixture_of_other_formulas": [{"formula": "La5Si3", "space_group": "I4/mcm", "share_of_atoms": 0.533, "formation_energy_eV_per_atom": -0.685, "structure_is_from": "the Materials Project"}, {"formula": "La4N3", "space_group": "R-3m", "share_of_atoms": 0.467, "formation_energy_eV_per_atom": -1.388, "structure_is_from": "OQMD"}], "energy_above_that_mixture_meV_per_atom": 19}, "notes_on_the_results": {"notes": ["DFT reaches this structure both by itself and after a learned potential has taken the relaxation's first steps. No distortion of lower symmetry was looked for, except any that an order of spins or orbitals brings, so the crystal may be unstable against one.", "Another structure of this formula, one built by analogy with a form of La₃SnN, in space group Pm-3m, lies 21 meV per atom above the crystal.", "No lower state came from starting with parallel or opposed spins."]}, "run_times": {"relaxation_and_ground_state": ["The learned potential PET-MAD, first guess at the structure, which DFT may not use (20 atoms): 12 s on 4 vCPUs (Intel Xeon).", "r²SCAN+rVV10 single point, 2 runs (20 atoms, 24 k-points, spin-polarised): 38 to 88 s each on 4 vCPUs (AMD EPYC).", "r²SCAN+rVV10 single point, 35 runs (20 atoms): from 6 s (72 k-points, light settings) to 99 s (72 k-points, spin-polarised, light settings) on 16 vCPUs (AMD EPYC), summing to 17 min.", "r²SCAN+rVV10 relaxation, 5 runs (20 atoms): from 18 s (36 k-points, spin-polarised, 4 steps) to 4.0 min (90 k-points, spin-polarised, 11 steps) on 16 vCPUs (AMD EPYC), summing to 9.2 min.", "r²SCAN+rVV10 single point with band energies (20 atoms, 96 k-points, bands at 114 k-points): 28 s on 16 vCPUs (AMD EPYC).", "Together these used 7.3 vCPU-hours."]}}